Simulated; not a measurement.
{"film": "amorphous In–Ga–Zn oxide (In:Ga:Zn = 1:3:6)", "defect": "one H in an oxygen vacancy", "method": "Plane-wave PAW DFT in VASP 6.6.1, with the potentials In_d, Ga_d_GW, Zn, O and H, at 450 eV, in a periodic amorphous cell of about 72 metal atoms, made self-consistent at the one k-point (¼, ¼, ¼). Each run begins with a rough one in PBEsol, which in a charged cell gives a BRMIX warning, as it starts from neutral atoms. Every run is a single point at a structure that r²SCAN relaxed in our DFT code, in a cell that a learned potential had quenched. A defect's structure is a minimum from a search about one site. It needn't be the lowest there, nor its charge the stable one. The cell has one defect for about 100 O, and a uniform background cancels any charge. Its O are matched to the perfect film's by the least movement, which also names any vacant site, and a distance from the defect is from the nearest of that site and its H. r²SCAN and LAK are meta-GGAs, and HSE06 is a screened hybrid. A shift is a core electron's binding energy, as XPS sees it, less its element's mean in the perfect cell. An initial-state shift has no hole, and is that of the depth of r²SCAN's 1s level, for the metals too. A shift with the hole comes from the cost in total energy of taking an electron from one atom's O 1s, In 3d, Ga 2p or Zn 2p shell and out of the cell, while the valence electrons relax, without spin, and the atoms and the other core electrons are held. That cost less the 1s level's depth is set against its mean over eight O, or two atoms of that metal, drawn at random from the perfect cell, and the difference is added to the initial-state shift. A defect's cell is aligned with the perfect one on the levels of the half of the atoms that lie furthest from the defect. The atoms described are any hydroxyl's O, the nearest metal to any H on metal and, where electrons are trapped, the nearby metal or pair of metals whose spheres gain most s electrons in r²SCAN. Beside an H, those must also match the metals that hold the electrons in our DFT code. If that leaves no O or no metal, the most changed one is added, which is that within 4 Å whose 1s level the defect moves most, up or down. In, Ga and Zn count as bonded to O within 2.65, 2.35 and 2.5 Å, and to H within 2.45, 2.2 and 2.25, and H to O within 1.3.", "film's_making": "The film is modelled by 8 cubic, periodic and stoichiometric cells of 154 atoms, with no surface and no hydrogen of their own. A learned potential cooled each from a melt, at 10 K/ps from 1,900 to 700 K, at no pressure. r²SCAN relaxed the cells to zero pressure, though a cube keeps a shear stress of about 1 GPa, and aged them: it put a vacancy (neutral, and +2) or a proton at each O, or a hydride beside each metal atom, relaxed, undid that and relaxed again, and kept any form that was over 0.04 eV lower with no O–O or metal–metal bond. A wider search can still find lower ones. A sputtered or ALD film isn't made so, and its structure may differ.", "known_errors": "An initial-state shift can have the wrong sign beside a defect: in our first 450 or so defects, r²SCAN's hole added 0.4 to 1.0 eV at a hydroxyl, and took 0.3 to 1.0 eV from a metal with trapped electrons, 0.2 ± 0.1 from a hydride's metal and 0.1 ± 0.2 from an O beside a vacancy. Beside a charged defect that was alone, with no free carriers, the shifts would be roughly 0.2 eV higher for each positive charge and lower for each negative one, which can be 100% of them, and that isn't added. The few drawn atoms leave the zero of the shifts with a hole unsure by about 0.04 eV, or 8% of a shift of 0.5 eV. In five defects' cells, a cutoff of 600 eV or four k-points moved r²SCAN's shifts by at most 0.01 eV, or 2% of their mean size. Between gases, such shifts were within about 5% of those of PySCF with all electrons, though each metal had only two or three gases. No larger cell was tried, and no second code has repeated a film.", "lab_check": "Against hydroxyls' measured O 1s shifts in eight crystalline hydroxides and oxyhydroxides, r²SCAN's were 14% (0.16 eV) off on average, mostly too small, which passes our bar of 25%. LAK's and HSE06's were 12% off. In amorphous InGaZnO₄, ZnGa₂O₄ and ZnAl₂O₄, seven separations of O 1s from a metal's line, less the same in that metal's own oxide, were 92% (0.23 eV) off in r²SCAN, which misses that bar, though the sources themselves scatter by 0.1 to 0.3 eV. The shifts of metal–metal bonds in GaSe and InSe had the right sign and were 33% too small, but are too few for a test. No shift at a vacancy or a hydride was checked.", "series": "XPS shifts: single H atoms in oxygen vacancies in amorphous In–Ga–Zn oxide (In:Ga:Zn = 1:3:6)", "cell": {"name": "cell 7, site 102", "atoms_with_no_defect": "In7 Ga21 Zn42 O84", "side_Å": 12.59, "film's_density_g/cm³": 5.44}, "charge": "+1", "hydrogen_is": "H on metal", "metals_about_the_vacant_site_in_the_perfect_film": "GaZn3", "atoms_within_4_Å_of_the_defect_or_described_below,_by_their_numbers_in_this_cell,_xyz_in_Å": "the vacant site: 0.74 -0.03 0.35; H 153: 0.00 0.00 0.00; Zn 49: -0.40 1.03 1.12; Zn 28: 0.38 0.31 -1.67; O 82: 2.27 1.65 -0.47; O 137: -0.67 -1.37 -2.06; Ga 24: 0.76 -2.51 1.41; Zn 51: 3.13 1.04 1.08; O 124: -0.96 -2.59 0.76; Ga 9: -1.81 -2.08 -0.80; O 72: 1.89 -2.67 0.00; O 78: 0.15 2.79 1.36; O 127: 1.47 -1.65 2.85; O 107: -1.54 0.82 2.58; O 136: -0.58 1.89 -2.50; O 132: 4.09 -0.69 1.01; Zn 68: 3.60 -1.83 -0.45; O 76: -3.29 -1.02 -0.49; Zn 40: 1.74 3.34 0.21; O 120: 1.83 0.58 -3.03; Zn 57: 3.39 1.28 -1.99; O 88: 3.28 1.00 3.04; Zn 34: -0.79 3.47 -1.49", "atoms": [{"line": "O 1s of atom 82", "is": "the most changed O within 4 Å", "neighbours_(and_how_many_O_each_metal_has)": "Zn at 1.87 Å (4 O), Zn at 1.90 Å (4 O), Zn at 1.93 Å (4 O)", "from_the_defect_Å": 2.41, "in_the_perfect_film": "Zn at 1.86 Å (4 O), Zn at 1.89 Å (4 O), Zn at 1.89 Å (4 O)", "moved_from_there_Å": 0.64, "initial-state_shift_in_r²SCAN_eV": -0.08, "of_which_the_change_from_the_perfect_film_eV": 0.52, "shift_with_the_hole_eV": {"r²SCAN": -0.23, "LAK": -0.24, "HSE06": -0.25}}, {"line": "Zn 2p of atom 49", "is": "the nearest metal to an H on metal", "neighbours": "O at 1.86 and 1.86 Å; H at 1.58 Å; nearest metal Zn at 2.99 Å", "from_the_defect_Å": 1.58, "in_the_perfect_film": "O at 1.84, 1.87 and 1.90 Å; nearest metal Zn at 3.03 Å", "moved_from_there_Å": 0.25, "initial-state_shift_in_r²SCAN_eV": 1.09, "of_which_the_change_from_the_perfect_film_eV": 0.42, "shift_with_the_hole_eV": {"r²SCAN": 0.69, "LAK": 0.64, "HSE06": 0.69}}], "other_atoms_within_4_Å": {"columns": "the atom (and its neighbours), its distance from the defect in Å, its initial-state shift in r²SCAN, and the change in that from the perfect film, in eV", "rows": ["Zn 28 (3 O and 1 H, was 4 O) 1.74 0.73 0.34", "O 137 (Ga2Zn) 2.57 0.18 -0.12", "Ga 24 (4 O) 2.70 0.18 0.30", "Zn 51 (4 O) 2.71 0.41 0.16", "O 124 (Ga2Zn) 2.87 0.08 -0.03", "Ga 9 (4 O) 2.87 -0.06 -0.01", "O 72 (InGaZn) 2.90 0.02 0.26", "O 78 (Zn4, was Zn5) 3.06 -0.49 -0.33", "O 127 (InGaZn) 3.06 -0.04 0.28", "O 107 (GaZn2) 3.12 -0.23 -0.29", "O 136 (Zn4) 3.19 0.56 0.10", "O 132 (InZn3) 3.47 0.02 0.03", "Zn 68 (4 O) 3.47 0.00 0.06", "O 76 (Ga2Zn) 3.48 -0.22 -0.06", "Zn 40 (4 O) 3.52 0.01 0.01", "O 120 (Zn4) 3.59 0.18 -0.04", "Zn 57 (4 O) 3.77 0.13 0.20", "O 88 (In3Zn) 3.84 -0.13 0.03", "Zn 34 (3 O, was 4 O) 3.86 0.77 0.39"]}, "initial-state_shifts_in_r²SCAN_of_the_cell's_83_O": {"mean_change_from_the_perfect_film_of_the_12_within_4_Å_eV": 0.03, "greatest_eV": {"here": 0.76, "at_the_same_sites_in_the_perfect_film": 0.73}, "number_over_+0.8_eV": {"here": 0, "at_the_same_sites_in_the_perfect_film": 0}}, "rough_addition_to_the_shifts_beside_the_defect_if_it_were_alone,_with_no_background_or_free_carriers,_as_a_point_charge_in_the_film's_calculated_static_permittivity_eV": 0.23, "mean_seconds_for_one_hole_on_16_vCPUs,_with_the_last_two_starting_from_r²SCAN's_orbitals": {"the start in PBEsol": 228, "r²SCAN": 302, "LAK": 337, "HSE06": 2226}, "run_times": ["r²SCAN ground state, with core levels and field gradients, in VASP, 2 runs (154 atoms): 378 to 504 s each on 16 vCPUs (AMD EPYC).", "single points with a core hole in r²SCAN, then LAK, then HSE06, in VASP, 2 runs (154 atoms): 3,080 to 3,110 s each on 16 vCPUs (Intel Xeon).", "LAK ground state, with core levels and field gradients, in VASP (154 atoms): 908 s on 16 vCPUs (AMD EPYC).", "HSE06 ground state, with core levels and field gradients, in VASP (154 atoms): 2,464 s on 16 vCPUs (Intel Xeon)."]}